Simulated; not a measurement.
{"material": "amorphous SiO₂/largely crystalline HfO₂ with an oxide layer of 75% Po and 25% Ga", "family": "dipole layers between amorphous silica and largely crystalline hafnia", "design": {"dopant": "Po", "codopant": "Ga", "share": 25}, "added_cations_1e14_per_cm2": {"Ga": 1.81, "Po": 5.44}, "method": "Learned potentials made this structure. NEP89 quenched the two films, and PET-MAD relaxed them, and then, with every mass set to 25 u, melted the middle of the stack at 5000 K, held it at 3200 K for 4.5 ps, cooled it to 1400 K in 9 ps and then to 100 K, and relaxed it. r²SCAN at 500 eV (PAW, Γ point, dipole correction) then relaxed it for up to 12 steps, towards 0.12 eV/Å. Atoms tagged 0 stayed where the potentials put them, and those tagged 2 moved as one body. The undoped stacks' and crystalline oxides' values were calculated beforehand in the DFT code, with the same PAW files. A threshold shift is the vacuum step of a blank, which is the same stack with a layer of HfO₂, less this stack's.", "check_against_measurements": "This method missed its check: for six elements, differences between mean shifts were 0.32 V off, where 0.25 was allowed and predicting no change gives 0.44. That supports a large change's direction, and not its size. The other quantities are unchecked. No measured shift was compared for Ga. No measured shift was compared for Po.", "limits": "There is no silicon channel, gate metal or fixed charge, and the layer was put at the interface by hand. The potentials have no explicit long-range electrostatics. PET-MAD's energies favour large dipoles more than r²SCAN's do, so it probably exaggerates differences between layers. The slab's free faces can set its gap. The melt's height is fixed by an assumed volume for each oxide, which the added thickness mostly repeats.", "note": "This is one small glass. Its step scatters from glass to glass by 0.6 to 1.2 V, depending on the layer, so only the mean of many is a prediction. A state's shares are as the DFT code divides it among the atoms, and another division would give other shares.", "zero_of_the_shifts": "The blank only adds HfO₂ to HfO₂, which should shift nothing, yet its vacuum step lies 0.26 ± 0.05 V from that of the stack with no layer, for an unknown cause. So the zero of these shifts is unsure by about that much, and those from the blank were mostly more negative than the measured ones.", "threshold_shift_of_all_cells_V": {"mean": -0.705, "standard_error": 0.066, "cells": 123, "mean_from_the_stack_with_no_layer": -0.446}, "r2SCAN": {"vacuum_step_hafnia_less_silica_eV": -1.119, "slab_gap_eV": 3.21, "highest_filled_state_shares": {"O": 0.94, "Si": 0.0, "Hf": 0.05, "Po": 0.01, "Ga": 0.0}, "lowest_empty_state_shares": {"O": 0.47, "Si": 0.01, "Hf": 0.03, "Po": 0.48, "Ga": 0.01}, "threshold_shift_V": -0.787, "largest_force_left_eV_per_angstrom": 0.216, "dopants": {"Ga": {"effective_coordination_number": 3.91, "oxygen_bond_angstrom": 1.85, "share_of_its_oxygens_on_Si": 0.62, "share_of_its_oxygens_on_Hf": 0.38}, "Po": {"effective_coordination_number": 4.2, "oxygen_bond_angstrom": 2.125, "share_of_its_oxygens_on_Si": 0.29, "share_of_its_oxygens_on_Hf": 0.62}}, "Si_O_Si_bridges": 40, "oxygens_on_one_Si": 16, "O_O_bonds": 0}, "structure_from_the_learned_potentials": {"cell_angstrom": [10.5, 10.5, 29.0], "elements": "O O O O O Si O Si O O O O Si O Si O Si O Si O O O O Si O Si Si Si O Si O O O Si O Si Si O Si Si O O Si O O Si O Si O O O O O O O Si Si O O O O Si O O O O O O Si O O Si O Hf O O O O Hf Hf O O Hf O O Hf O O Hf O Hf O O O O O Hf O Hf O O O O O O O Hf O O O Hf Hf Hf O O Hf O Hf Hf O O O Hf Hf Hf O O O O O O Hf Hf Hf O O Hf O O O O O O Hf O O Po Ga Po O O O O O Po Po O O O O O O Ga O Po Po O", "tags": "00010111010101100110000000010110111000000010110111001100010111111011110112222121121122112121222212112222122121122112121222111122211211121111121211111111111111111111111", "positions_angstrom": [[1.98, 3.914, 7.814], [7.871, 2.614, 7.932], [5.545, 5.747, 6.436], [4.945, 7.933, 10.187], [4.013, 0.08, 5.856], [2.532, 1.935, 11.243], [4.687, 7.891, 15.488], [0.807, 4.429, 11.543], [9.98, 6.447, 5.054], [7.208, 3.905, 12.542], [4.756, 4.007, 8.203], [8.418, 8.455, 12.357], [0.583, 4.335, 8.543], [1.37, 5.522, 12.663], [3.739, 8.463, 11.157], [0.914, 9.46, 8.793], [7.845, 2.907, 6.317], [9.85, 3.938, 11.917], [2.084, 10.456, 9.385], [8.814, 4.104, 5.796], [8.344, 1.584, 5.481], [6.611, 7.559, 8.113], [1.002, 4.284, 5.4], [5.262, 9.753, 6.472], [1.362, 9.98, 6.28], [8.335, 0.04, 6.004], [10.143, 5.045, 5.894], [4.796, 7.497, 13.891], [5.351, 8.254, 5.848], [5.055, 7.089, 16.889], [9.578, 8.941, 14.764], [2.798, 0.661, 8.107], [4.336, 8.581, 12.69], [7.724, 7.03, 12.766], [3.008, 1.008, 12.442], [9.176, 7.733, 5.692], [5.084, 4.227, 6.634], [10.095, 8.07, 6.989], [2.203, 3.553, 6.226], [0.196, 9.522, 7.345], [6.27, 3.27, 6.066], [4.989, 9.603, 8.059], [6.921, 0.837, 10.377], [9.394, 0.018, 7.259], [8.446, 1.434, 10.144], [4.977, 3.181, 9.605], [2.123, 1.965, 5.921], [4.206, 1.593, 15.3], [3.966, 6.134, 13.609], [5.599, 4.321, 10.579], [6.756, 10.362, 6.343], [8.835, 9.25, 5.075], [2.358, 7.592, 11.245], [6.835, 9.797, 9.827], [10.26, 2.956, 8.716], [2.582, 0.539, 6.508], [6.294, 7.138, 6.566], [3.216, 9.773, 10.329], [7.734, 7.048, 5.885], [3.719, 0.13, 14.922], [8.131, 4.111, 9.977], [7.089, 4.669, 11.096], [8.77, 6.088, 13.563], [1.828, 3.234, 11.89], [1.477, 1.159, 10.275], [10.331, 5.324, 7.497], [5.929, 1.852, 9.567], [0.878, 4.98, 10.009], [8.729, 2.775, 9.267], [6.652, 0.877, 11.978], [3.7, 4.014, 5.818], [5.876, 8.695, 9.082], [6.336, 7.686, 17.734], [1.735, 7.327, 22.418], [5.232, 0.644, 23.946], [10.484, 0.958, 22.12], [5.232, 3.451, 23.884], [3.39, 1.994, 18.605], [8.736, 2.077, 22.413], [0.104, 9.267, 16.52], [9.304, 8.502, 17.908], [1.732, 0.644, 23.941], [3.536, 3.623, 19.827], [9.418, 0.524, 16.709], [5.236, 8.704, 23.892], [5.236, 7.328, 22.423], [5.226, 7.656, 20.322], [0.684, 0.623, 14.423], [3.486, 9.993, 23.517], [1.681, 7.33, 20.31], [10.486, 9.995, 23.516], [3.637, 2.617, 10.276], [3.484, 0.959, 22.126], [8.735, 5.892, 23.943], [5.23, 5.891, 23.946], [6.989, 8.736, 21.941], [10.454, 3.933, 19.783], [10.484, 6.211, 22.124], [1.73, 6.297, 17.596], [8.693, 2.299, 20.263], [1.733, 5.891, 23.939], [3.484, 6.211, 22.123], [1.731, 3.451, 23.879], [6.984, 6.212, 22.131], [6.39, 7.28, 13.646], [3.478, 3.481, 21.929], [10.482, 4.74, 23.508], [7.137, 10.398, 19.046], [10.484, 8.731, 21.938], [8.763, 4.835, 20.233], [7.089, 3.823, 19.855], [3.481, 4.741, 23.51], [5.233, 2.077, 22.417], [8.204, 2.262, 14.191], [0.5, 3.729, 14.472], [6.986, 9.994, 23.522], [1.37, 8.306, 18.032], [1.733, 2.076, 22.41], [6.904, 8.462, 19.537], [1.738, 8.702, 23.887], [8.733, 3.453, 23.882], [10.48, 3.482, 21.925], [3.398, 8.414, 19.677], [9.078, 4.066, 13.752], [1.592, 0.991, 18.99], [10.194, 0.01, 19.415], [6.983, 3.485, 21.931], [6.985, 0.962, 22.132], [8.736, 8.703, 23.895], [5.366, 5.567, 16.339], [5.089, 2.462, 14.206], [6.983, 4.742, 23.515], [8.755, 1.112, 18.541], [5.308, 1.07, 18.572], [8.695, 7.772, 20.253], [8.739, 0.645, 23.943], [0.079, 8.572, 19.747], [1.621, 2.494, 20.377], [5.334, 2.166, 20.295], [10.462, 2.465, 18.369], [10.315, 5.552, 18.198], [3.493, 8.735, 21.936], [1.999, 4.765, 19.08], [8.736, 7.33, 22.423], [2.808, 2.52, 15.515], [8.509, 4.531, 15.773], [0.797, 7.759, 12.587], [6.616, 2.225, 13.218], [2.684, 4.573, 14.172], [0.307, 9.792, 12.15], [1.926, 8.601, 14.014], [1.499, 0.314, 17.044], [7.073, 2.416, 18.199], [2.032, 9.913, 20.034], [8.916, 6.451, 16.987], [0.694, 2.045, 15.899], [7.334, 6.244, 11.371], [0.248, 7.05, 16.162], [5.195, 4.615, 19.606], [5.142, 1.573, 16.628], [4.529, 9.803, 18.836], [7.421, 4.936, 18.063], [2.371, 10.406, 13.737], [2.372, 5.411, 15.958], [6.637, 3.907, 16.499], [9.158, 10.23, 13.282], [3.726, 7.099, 17.91]]}, "structure_after_r2SCAN": {"cell_angstrom": [10.5, 10.5, 29.0], "elements": "O O O O O Si O Si O O O O Si O Si O Si O Si O O O O Si O Si Si Si O Si O O O Si O Si Si O Si Si O O Si O O Si O Si O O O O O O O Si Si O O O O Si O O O O O O Si O O Si O Hf O O O O Hf Hf O O Hf O O Hf O O Hf O Hf O O O O O Hf O Hf O O O O O O O Hf O O O Hf Hf Hf O O Hf O Hf Hf O O O Hf Hf Hf O O O O O O Hf Hf Hf O O Hf O O O O O O Hf O O Po Ga Po O O O O O Po Po O O O O O O Ga O Po Po O", "tags": "00010111010101100110000000010110111000000010110111001100010111111011110112222121121122112121222212112222122121122112121222111122211211121111121211111111111111111111111", "positions_angstrom": [[1.98, 3.914, 7.814], [7.871, 2.614, 7.932], [5.545, 5.747, 6.436], [4.945, 7.938, 10.205], [4.013, 0.08, 5.856], [2.604, 1.928, 11.203], [4.978, 8.039, 15.372], [0.906, 4.411, 11.468], [9.98, 6.447, 5.054], [7.318, 4.142, 12.462], [4.756, 4.007, 8.203], [8.225, 8.715, 12.158], [0.583, 4.335, 8.543], [1.414, 5.54, 12.531], [3.779, 8.526, 11.2], [0.914, 9.46, 8.793], [7.845, 2.907, 6.317], [9.961, 3.838, 11.788], [2.082, 10.447, 9.378], [8.814, 4.104, 5.796], [8.344, 1.584, 5.481], [6.611, 7.559, 8.113], [1.002, 4.284, 5.4], [5.262, 9.753, 6.472], [1.362, 9.98, 6.28], [8.335, 0.04, 6.004], [10.143, 5.045, 5.894], [4.958, 7.574, 13.8], [5.351, 8.254, 5.848], [5.308, 7.216, 16.759], [9.65, 9.049, 14.554], [2.798, 0.661, 8.107], [4.468, 8.742, 12.696], [7.794, 7.175, 12.481], [3.198, 1.015, 12.358], [9.176, 7.733, 5.692], [5.084, 4.227, 6.634], [10.095, 8.07, 6.989], [2.203, 3.553, 6.226], [0.196, 9.522, 7.345], [6.27, 3.27, 6.066], [4.989, 9.603, 8.059], [6.946, 0.864, 10.387], [9.394, 0.018, 7.259], [8.481, 1.432, 10.127], [5.0, 3.198, 9.59], [2.123, 1.965, 5.921], [4.419, 1.868, 15.161], [3.969, 6.32, 13.57], [5.606, 4.344, 10.574], [6.756, 10.362, 6.343], [8.835, 9.25, 5.075], [2.42, 7.704, 11.537], [6.799, 9.826, 9.855], [10.26, 2.956, 8.716], [2.582, 0.539, 6.508], [6.294, 7.138, 6.566], [3.224, 9.755, 10.29], [7.734, 7.048, 5.885], [4.074, 0.347, 14.862], [8.147, 4.146, 9.913], [7.108, 4.79, 10.974], [9.045, 6.338, 13.095], [1.945, 3.237, 11.881], [1.492, 1.136, 10.316], [10.331, 5.324, 7.497], [5.962, 1.882, 9.588], [0.96, 5.0, 9.964], [8.738, 2.783, 9.253], [6.776, 1.007, 12.004], [3.7, 4.014, 5.818], [5.872, 8.699, 9.087], [6.609, 7.821, 17.559], [1.972, 7.492, 22.158], [5.469, 0.81, 23.685], [10.721, 1.123, 21.859], [5.468, 3.617, 23.623], [3.648, 2.124, 18.382], [8.972, 2.242, 22.152], [0.479, 9.409, 16.155], [9.63, 8.747, 17.6], [1.969, 0.81, 23.68], [3.79, 3.777, 19.575], [9.67, 0.736, 16.417], [5.473, 8.87, 23.631], [5.472, 7.494, 22.162], [5.459, 7.77, 20.091], [0.878, 0.765, 14.211], [3.722, 10.158, 23.257], [1.922, 7.507, 20.013], [10.723, 10.16, 23.255], [3.64, 2.615, 10.18], [3.721, 1.124, 21.865], [8.972, 6.057, 23.682], [5.467, 6.056, 23.685], [7.225, 8.902, 21.68], [10.682, 4.114, 19.558], [10.721, 6.376, 21.863], [1.983, 6.449, 17.434], [8.966, 2.485, 19.988], [1.97, 6.056, 23.678], [3.721, 6.377, 21.862], [1.968, 3.617, 23.618], [7.221, 6.378, 21.87], [6.511, 7.194, 13.474], [3.715, 3.646, 21.668], [10.719, 4.906, 23.247], [7.414, 10.587, 18.784], [10.721, 8.897, 21.677], [9.007, 5.013, 20.026], [7.349, 3.998, 19.605], [3.717, 4.906, 23.249], [5.47, 2.242, 22.156], [8.311, 2.582, 14.199], [0.605, 3.949, 14.381], [7.222, 10.16, 23.261], [1.62, 8.48, 17.718], [1.97, 2.242, 22.149], [7.098, 8.678, 19.356], [1.974, 8.868, 23.626], [8.97, 3.618, 23.621], [10.716, 3.648, 21.664], [3.663, 8.592, 19.47], [9.24, 4.308, 13.588], [1.838, 1.173, 18.744], [10.444, 0.22, 19.183], [7.219, 3.651, 21.67], [7.221, 1.127, 21.871], [8.973, 8.869, 23.634], [5.561, 5.684, 16.223], [5.22, 2.768, 14.034], [7.219, 4.907, 23.254], [9.003, 1.279, 18.288], [5.591, 1.254, 18.345], [8.918, 7.974, 19.946], [8.976, 0.811, 23.682], [0.324, 8.774, 19.454], [1.849, 2.664, 20.114], [5.592, 2.328, 20.043], [10.704, 2.672, 18.073], [10.562, 5.788, 18.026], [3.73, 8.9, 21.675], [2.258, 4.924, 18.862], [8.972, 7.496, 22.163], [2.981, 2.695, 15.325], [8.599, 5.03, 15.45], [1.01, 7.74, 13.028], [6.784, 2.45, 13.135], [2.787, 4.62, 14.06], [0.406, 9.495, 12.051], [2.019, 8.915, 14.417], [1.731, 0.52, 16.799], [7.346, 2.59, 17.95], [2.278, 10.079, 19.746], [9.15, 6.724, 16.857], [0.758, 2.148, 15.718], [7.344, 6.387, 11.107], [0.433, 7.179, 15.851], [5.446, 4.75, 19.288], [5.402, 1.921, 16.446], [4.89, 9.947, 18.672], [7.75, 5.081, 17.835], [2.653, 10.57, 13.796], [2.54, 5.475, 15.838], [6.902, 4.125, 16.272], [9.298, 10.24, 12.999], [3.973, 7.253, 17.744]]}, "run_times": ["melt and quench of 2 cells with the learned potential PET-MAD, 64 runs (167 atoms): 2,151 to 11,276 s each on 4 vCPUs (AMD EPYC, Intel Xeon).", "r²SCAN relaxation, 127 runs (167 atoms): 520 to 3,984 s each on 16 vCPUs (AMD EPYC, Intel Xeon).", "HSE06 single point, 4 runs (167 atoms): 663 to 1,108 s each on 16 vCPUs (AMD EPYC, Intel Xeon)."]}